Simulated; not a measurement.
{"formula": "Fr2KCeF6", "space_group": "Fm-3m", "property": "Bader charges", "method": {"name": "r²SCAN+U (U = 1 eV on Ce), with Bader's analysis of the density", "program": "our DFT code", "known_error": "In our tests on over 100 crystals, our DFT code's and VASP's mean charges of an element differed by 0.01 e in the median, and by about 0.3 e at most, in perchlorates, where our DFT code's match a calculation with all the electrons."}, "notes": ["A Bader charge is not an oxidation state: in a salt it's usually smaller, and in an alloy it also counts how the atoms share the space.", "Our own script averages the atoms' charges, and gives any maximum of the density on a bond between two like atoms of a non-metal or metalloid to those atoms.", "The values leave out spin–orbit coupling.", "The remaining notes are on the crystal's structure and ground state.", "Nearly all the compounds of Fr from which the hull is built are copies of like elements' compounds, so a missing competing phase is likelier than usual.", "In our tests on UO₂, CeO₂ and CeF₃, the gap in r²SCAN+U was about 1 to 3 eV too narrow (against the measured gaps in Chen and Kaltsoyannis, J. Phys. Chem. C 126, 11426, 2022; Lukens et al., Chemical Science, 2023; and Itoh et al., Journal of Luminescence, 2009).", "r²SCAN+U can choose the wrong magnetic order, or give one to a crystal that really has none."], "caution": "The crystal's structure or ground state is in some doubt; see the notes after the results.", "values": {"mean_charges_e": {"Fr": 0.93, "K": 0.89, "Ce": 2.27, "F": -0.84}, "mean_basin_volumes_Å3": {"Fr": 41.9, "K": 18.4, "Ce": 17.7, "F": 18.2}}, "structure": {"cell": {"a": 9.713}, "sites": [["Fr", "8c", 0.25, 0.25, 0.25], ["K", "4a", 0, 0, 0], ["Ce", "4b", 0.5, 0.5, 0.5], ["F", "24e", 0.2641, 0, 0]], "relaxed_in": "r²SCAN+U (U = 1 eV on Ce)", "starting_structure": "a guess, made by putting other elements into another crystal's structure, with its cell estimated from like compounds, by learned potentials and a fit to DFT's volumes"}, "ground_state": {"method": "r²SCAN+U", "program": "our DFT code", "energy_above_hull_meV_per_atom": 0, "magnetic_order": "ferromagnetic", "kind_of_order_is_decided_in_this_method": false}, "notes_on_the_results": {"notes": ["The remaining notes are on the crystal's structure and ground state.", "The magnetic order is undecided, since the lowest states are too close to rank with confidence."]}, "run_times": {"this_property": ["Our DFT code, r²SCAN+U single point with Bader charges (10 atoms, 6×6×6 k-mesh, spin-polarised): 47 s on 4 vCPUs (Intel Xeon)."]}}